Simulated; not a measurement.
{"formula": "Ag2ZnGa2", "space_group": "Cmc2_1", "property": "optical response and colour of a metal", "method": {"name": "r²SCAN", "program": "dft", "known_error": "In our tests on 21 metals, its reflectance near 633 nm missed the measured one by 4 percentage points in the median, but by 19 to 28 in copper, TiN and AuAl₂, and in an earlier test by 38 in VN."}, "notes": ["The spectrum is that of independent particles, without local fields or spin–orbit coupling. The free electrons' damping isn't calculated, but taken as 0.1 eV. The transitions between bands are smeared by 0.1 eV, and their lifetimes, which would smooth peaks and dips, are left out.", "A reflectance is a flat surface's at normal incidence, and the colour is that of its mirror reflection in daylight. They and ε are means over polarisations. The film is free-standing and has that mean ε, and the sunlight is AM1.5G. The sphere is far smaller than the wavelength, and a value for a range is a mean over photon energy.", "r²SCAN puts the filled d bands of Ag too high, so any transitions from them begin too low, in a true metal by some tenths of an eV.", "The lowest plasmon is taken as the first energy at which ε₁ rises through zero with an ε₂ under 2, or under 5 if that zero is sharp. The strongest peak of energy loss can lie far higher. Over 8 eV ε₁ often grazes zero, so the plasmon can be many eV wide, and another zero could have counted. Its energy hasn't been tested against measurement."], "caution": "The crystal's structure or ground state is in some doubt; see the notes after the results.", "structure": {"cell": {"a": 4.473, "b": 12.129, "c": 6.251}, "sites": [["Ag", "4a", 0, 0.111, 0], ["Ag", "4a", 0, 0.3096, 0.2494], ["Zn", "4a", 0, 0.1183, 0.4996], ["Ga", "4a", 0, 0.3141, 0.7375], ["Ga", "4a", 0, 0.5053, 0.4895]], "relaxed_in": "r²SCAN", "starting_structure": "a calculated one from the Alexandria database"}, "values": {"unscreened_plasma_energy_of_free_electrons_eV": 6.32, "least_unscreened_plasma_energy_over_polarisations_eV": 5.76, "polarisation_of_plasmon_and_onset": "along a", "lowest_plasmon_eV": 12.34, "interband_onset_eV": null, "reflectance_percent": {"450 nm": 73, "550 nm": 71, "633 nm": 73, "650 nm": 74}, "permittivity_at_633_nm": {"ε1": -18, "ε2": 23}, "interband_ε2": {"0.5 eV": 105, "0.75 eV": 76, "1 eV": 56, "1.25 eV": 44, "1.5 eV": 34, "2 eV": 23, "3 eV": 11, "5 eV": 3.3}, "plasmonic_quality_−ε1/ε2_at_633_nm": 0.77, "colour_CIELAB": {"L*": 88, "a*": 1, "b*": -1, "C*": 2}, "sunlight_absorbed_by_an_opaque_piece_percent": 24, "daylight_through_a_10_nm_film_percent": 17, "width_of_hyperbolic_range_eV": 0.0, "absorption_of_a_small_sphere_in_water_um2_per_um3": {"400 to 700 nm": 10, "700 to 1350 nm": 2.6}, "mean_interband_ε2_from_800_to_2500_nm": 60}, "ground_state": {"method": "r²SCAN", "program": "dft", "energy_above_hull_meV_per_atom": 79, "magnetic_order": "none"}, "notes_on_the_results": {"notes": ["The free electrons' plasma energy is 6.32 eV (6.8 along a, 5.8 along b and 6.3 along c). The plasmon is given for light polarised along a, where the crystal conducts best. With the transitions between bands, the lowest plasmon lies at 12.34 eV, where that polarisation's ε₁ rises through zero and ε₂, with the free electrons' part, is 1.0.", "For light polarised along a, the ε₂ of the transitions between bands is already over 1 at 0.3 eV, the lowest energy that is looked at, so no onset is given. A clear window, in which it stays under 1 just above the plasmon, is looked for only where the plasmon lies under 5 eV.", "At 633 nm, depending on the polarisation, it reflects 75% along a, 68% along b and 77% along c, a contrast of 9 points.", "The absorption of a small sphere of it in water has no strong, clear peak between 0.5 and 5 eV, but rises to 156 μm² per μm³ by 5 eV. The sphere's plasmon needs ε₁ near −3.5 and a small ε₂.", "The remaining notes are on the crystal's structure and ground state.", "The crystal's relaxation moved far from the starting structure."]}, "run_times": {"this_property": ["r²SCAN single point with independent-particle optics (10 atoms, 360 k-points, 180-point k-mesh for the optics, 129 bands, k·p interpolation between the k-points): 3.8 min on 4 vCPUs (Intel Xeon)."]}}